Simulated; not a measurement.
{"formula": "Sr6NiAg", "space_group": "P-31c", "property": "magnetic ground state among collinear orders", "method": {"name": "r²SCAN", "program": "dft", "known_error": "On metals of V to Ni other than oxides and halides in our tests, it told rightly whether a magnet has a net moment or is an antiferromagnet in 82 of 96, made strong magnets' net moments 14% too large on average, and gave moments to 13 of 22 that have no magnetic order. Its competing phases and elements may have used any of our builds. Put on one zero, their energies agreed within 0.13 meV per atom in nine of ten, but about one magnetic run in fifty ended in another state."}, "notes": ["The moments are spins alone, and a site's is that within a sphere whose radius is about 0.4 of its atom's shortest bond.", "Moments that are too large can reverse the polarisation's sign, as they do in iron.", "In our tests r²SCAN made most magnetic metals' net moments too large, a few by over half. A weak moment can be several times too large, and even a large one may not be real."], "caution": "Some of these results are doubtful; see the notes after them.", "structure": {"cell": {"a": 7.52, "c": 14.511}, "sites": [["Sr", "12i", 0.0018, 0.3217, 0.6196], ["Ni", "2b", 0, 0, 0], ["Ag", "2c", "1/3", "2/3", 0.25]], "relaxed_in": "r²SCAN", "starting_structure": "a calculated one from the Alexandria database"}, "values": {"magnetic_order": "ferrimagnetic", "kind_of_order_is_decided_in_this_method": false, "net_moment_μB_per_formula_unit": 0.04, "magnetisation_T": 0.001, "site_moments_μB": {"Ni": -0.2}, "spin_polarisation_at_fermi_level_percent": -7}, "ground_state": {"method": "r²SCAN", "program": "dft", "energy_above_hull_meV_per_atom": 46}, "notes_on_the_results": {"notes": ["By their coarse meshes of k-points, the list's energies can be several meV off.", "The polarisation is averaged over about 0.1 eV, and is negative since it favours the minority spin.", "The magnetic order is undecided, since a rougher run with opposed spins, which are slight within the atomic spheres, ended near or below parallel spins and wasn't followed up. The values are for the lowest of the other states. The sites' moments are largely cancelled by an opposed spin that is spread over the other atoms and between them.", "No state is clearly lower than this one, of those found from seven collinear starts. The list's distances and energies, per Ni, are from rougher runs with fewer k-points, on the structure relaxed from parallel spins. With the two compared states relaxed and with the full k-points, the best other state whose large spins aren't parallel lies 29 meV per Ni higher. One rougher run, whose opposed spins are slight within the atomic spheres, ended 3.4 meV per Ni above parallel spins, and isn't counted among the other states. So parallel spins may lead by less or not at all."]}}